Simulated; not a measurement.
{"material": "amorphous Zr₀.₆Ti₀.₄O₁.₂₂N₀.₅₂ on GaN", "family": "amorphous insulators on GaN and silicon carbide", "design": {"channel": "GaN", "host": "Zr", "guest": "Ti", "share": 0.4, "nitrogen": 0.3}, "what": "one cell of amorphous Zr₀.₆Ti₀.₄O₁.₂₂N₀.₅₂", "formula": "Ti15Zr23N20O46", "method": "Quenched from the melt with the learned potential PET-MAD, which also gave the vibrations, and relaxed with its cell in r²SCAN (our DFT code). The gap with vibrations is from one snapshot, so its difference from the gap at rest is noisy. A gap is at Γ. It passes over one filled level for every 20 anions, and up to as many empty ones that are spread over fewer than ten atoms. The optical permittivity is from r²SCAN in VASP.", "check_against_measurements": {"summary": "Barriers for holes were compared with 18 photoemission values from three groups, mostly of simple oxides on GaN. A change of insulator within one group's values was 0.63 eV off, against 1.03 eV for predicting no change, but among the metal oxides alone it was hardly better than predicting no change. Barriers for electrons failed the same check (1.6 eV off, no better than no change), and oxynitrides, the interface's own dipole and the other properties are unchecked.", "properties": {"barrier for holes": {"bar": "missed, with an error in a change of 0.63 eV, where 0.5 was allowed and predicting no change gives 1.03", "least_change_taken_as_resolved": "0.65 eV"}}, "failed": {"barrier for electrons": "an error in a change of 1.63 eV, against a bar of 0.50 and 1.60 for predicting no change"}}, "known_limit": "Against 12 measured cases on GaN and SiC, ten of this method's conduction edges were within about 0.8 eV, as often high as low. MgO's was about 3 eV too low, and that of an oxide of Al and Ti 1.5 eV too high. So a change in the barrier for electrons between insulators was no better than predicting none.", "caveats": ["By our own rule, a cell is partly crystallised if its cations' strongest Bragg peak is over half a perfect crystal's. Glassy ones have 0.15 to 0.4 of it, and some lie between.", "The hybrid's gaps of these glasses can miss those of real films by about 2 eV either way. Silica's is 9.9 eV against a measured 8.9 (Afanas'ev and Stesmans, 2000), and MgO's barriers on GaN are 2.3 eV for holes and 0.1 for electrons, against a measured 1.2 and 2.8 (Supardan and colleagues, 2019)."], "quench_ps": 14.1, "partly_crystallised": false, "density_g_cm3": 4.869, "optical_permittivity_zz": 6.003, "gap_ev": {"r2scan": 2.787, "hse06": 3.728, "dielectric_dependent_pbe0": 3.787, "dielectric_dependent_pbe0_with_vibrations": 3.756}, "cations": {"Ti": {"anions_around": 5.6, "median_bond_angstrom": 1.982}, "Zr": {"anions_around": 6.522, "median_bond_angstrom": 2.166}}, "largest_force_left_ev_angstrom": 0.027, "structure_from_learned_potential": {"lattice_angstrom": [[10.931, 0.0, 0.0], [0.0, 10.931, 0.0], [0.0, 0.0, 10.931]], "sites_fractional": [["Ti", 0.9492, 0.9467, 0.2093], ["Ti", 0.1799, 0.8892, 0.329], ["O", 0.0323, 0.3752, 0.3371], ["O", 0.4191, 0.9968, 0.2813], ["O", 0.3276, 0.0326, 0.0131], ["O", 0.1575, 0.5611, 0.8096], ["N", 0.1503, 0.0238, 0.445], ["Zr", 0.8744, 0.6615, 0.1099], ["O", 0.5093, 0.645, 0.5065], ["Zr", 0.9602, 0.9366, 0.4816], ["Ti", 0.1782, 0.9136, 0.0662], ["O", 0.3875, 0.6641, 0.2956], ["Zr", 0.1478, 0.7072, 0.6572], ["Zr", 0.723, 0.9299, 0.6493], ["Ti", 0.8233, 0.7384, 0.8426], ["Ti", 0.7633, 0.1583, 0.3481], ["O", 0.6469, 0.0039, 0.2082], ["O", 0.2438, 0.2559, 0.4129], ["O", 0.1987, 0.5718, 0.0543], ["N", 0.2339, 0.8053, 0.9217], ["O", 0.5084, 0.3077, 0.7442], ["Ti", 0.118, 0.6842, 0.9448], ["Zr", 0.009, 0.9597, 0.7849], ["N", 0.6255, 0.0886, 0.7142], ["Zr", 0.5677, 0.9524, 0.3874], ["O", 0.0351, 0.7923, 0.0602], ["N", 0.0939, 0.0459, 0.9415], ["Zr", 0.871, 0.4334, 0.857], ["Zr", 0.4064, 0.331, 0.3412], ["O", 0.8242, 0.5813, 0.7446], ["O", 0.4907, 0.7034, 0.0695], ["N", 0.9168, 0.0705, 0.3317], ["O", 0.7482, 0.3255, 0.7042], ["O", 0.5516, 0.5457, 0.732], ["Zr", 0.4843, 0.0698, 0.1281], ["O", 0.8612, 0.7933, 0.5757], ["Zr", 0.3726, 0.5616, 0.1414], ["Zr", 0.4996, 0.7311, 0.6816], ["O", 0.8751, 0.0655, 0.071], ["O", 0.2926, 0.4876, 0.4547], ["N", 0.8256, 0.9199, 0.8438], ["N", 0.027, 0.3692, 0.9512], ["Zr", 0.2177, 0.1426, 0.5794], ["Zr", 0.638, 0.8192, 0.1252], ["O", 0.3259, 0.6407, 0.6428], ["N", 0.1122, 0.006, 0.2002], ["O", 0.9954, 0.3853, 0.7102], ["Zr", 0.5827, 0.5778, 0.9192], ["O", 0.0896, 0.8856, 0.6324], ["O", 0.2771, 0.4113, 0.2136], ["N", 0.7363, 0.5439, 0.1909], ["O", 0.9768, 0.5369, 0.1986], ["O", 0.5964, 0.1464, 0.4037], ["Ti", 0.3425, 0.6507, 0.4494], ["O", 0.4346, 0.6789, 0.8576], ["Ti", 0.7703, 0.066, 0.9386], ["Zr", 0.8706, 0.6132, 0.5701], ["O", 0.0866, 0.1411, 0.7272], ["N", 0.6973, 0.4108, 0.9393], ["N", 0.0541, 0.5855, 0.5536], ["Zr", 0.91, 0.2207, 0.6587], ["N", 0.0766, 0.2323, 0.1419], ["N", 0.0155, 0.8369, 0.335], ["Ti", 0.2415, 0.1178, 0.8862], ["O", 0.748, 0.9672, 0.4618], ["O", 0.6226, 0.1668, 0.981], ["O", 0.4432, 0.8862, 0.7881], ["O", 0.9336, 0.5982, 0.9467], ["O", 0.4159, 0.1354, 0.5601], ["Ti", 0.4684, 0.0233, 0.6779], ["Zr", 0.6093, 0.2379, 0.5727], ["Zr", 0.0834, 0.1704, 0.3225], ["Zr", 0.6269, 0.3748, 0.133], ["O", 0.3007, 0.0613, 0.7403], ["N", 0.7782, 0.5264, 0.4335], ["O", 0.234, 0.7739, 0.4686], ["O", 0.2619, 0.8297, 0.1791], ["N", 0.5346, 0.8979, 0.5723], ["N", 0.507, 0.3758, 0.5004], ["O", 0.894, 0.034, 0.6429], ["O", 0.4784, 0.4649, 0.0194], ["N", 0.7233, 0.7058, 0.9787], ["Zr", 0.124, 0.4127, 0.5003], ["Ti", 0.1412, 0.3917, 0.8158], ["Ti", 0.8493, 0.4476, 0.2951], ["Zr", 0.4181, 0.4455, 0.6427], ["N", 0.767, 0.298, 0.2462], ["O", 0.0139, 0.7604, 0.805], ["O", 0.7928, 0.2283, 0.5007], ["O", 0.6074, 0.7785, 0.3068], ["N", 0.8503, 0.194, 0.8655], ["O", 0.2511, 0.2832, 0.8952], ["Ti", 0.9966, 0.1842, 0.0049], ["Ti", 0.6458, 0.2728, 0.842], ["N", 0.512, 0.4686, 0.258], ["O", 0.0446, 0.237, 0.5226], ["Ti", 0.4066, 0.8216, 0.9394], ["O", 0.5406, 0.9259, 0.0102], ["Zr", 0.1059, 0.416, 0.1376], ["Zr", 0.6144, 0.5924, 0.3498], ["O", 0.6763, 0.7637, 0.7368], ["O", 0.4885, 0.2436, 0.1899], ["O", 0.8194, 0.8272, 0.1709], ["O", 0.2386, 0.355, 0.6543]]}, "structure_after_r2scan": {"lattice_angstrom": [[10.749, -0.128, -0.374], [-0.128, 10.875, -0.085], [-0.374, -0.085, 11.194]], "sites_fractional": [["Ti", 0.9607, 0.9316, 0.2134], ["Ti", 0.2141, 0.9405, 0.3178], ["O", 0.0314, 0.3851, 0.3501], ["O", 0.3653, 0.0785, 0.3034], ["O", 0.3249, 0.0407, 0.9865], ["O", 0.1645, 0.5655, 0.8246], ["N", 0.1623, 0.0396, 0.4495], ["Zr", 0.8544, 0.6457, 0.1061], ["O", 0.5014, 0.6307, 0.5228], ["Zr", 0.9981, 0.9277, 0.4798], ["Ti", 0.1753, 0.9326, 0.0525], ["O", 0.3708, 0.6217, 0.3016], ["Zr", 0.1469, 0.7045, 0.6939], ["Zr", 0.73, 0.9246, 0.6318], ["Ti", 0.819, 0.7329, 0.8365], ["Ti", 0.7556, 0.1468, 0.3579], ["O", 0.5792, 0.961, 0.2558], ["O", 0.2487, 0.2712, 0.422], ["O", 0.1993, 0.5754, 0.0677], ["N", 0.2291, 0.8067, 0.9257], ["O", 0.5099, 0.304, 0.7177], ["Ti", 0.1137, 0.6851, 0.9656], ["Zr", 0.0073, 0.9585, 0.782], ["N", 0.6464, 0.0899, 0.7273], ["Zr", 0.5033, 0.9866, 0.4229], ["O", 0.0428, 0.8043, 0.0688], ["N", 0.0916, 0.0503, 0.9373], ["Zr", 0.875, 0.432, 0.8514], ["Zr", 0.4127, 0.2836, 0.3229], ["O", 0.8378, 0.5751, 0.7403], ["O", 0.4845, 0.6832, 0.0754], ["N", 0.9111, 0.0497, 0.3383], ["O", 0.7543, 0.3239, 0.7004], ["O", 0.5405, 0.5463, 0.7385], ["Zr", 0.4448, 0.0408, 0.1377], ["O", 0.8541, 0.8074, 0.5325], ["Zr", 0.3805, 0.5282, 0.1432], ["Zr", 0.5, 0.7366, 0.6977], ["O", 0.8605, 0.0502, 0.0521], ["O", 0.276, 0.5251, 0.4905], ["N", 0.8228, 0.9151, 0.8224], ["N", 0.0418, 0.3645, 0.9511], ["Zr", 0.2313, 0.1635, 0.5828], ["Zr", 0.622, 0.7998, 0.17], ["O", 0.3167, 0.7167, 0.6278], ["N", 0.1117, 0.0244, 0.1905], ["O", 0.005, 0.3818, 0.7155], ["Zr", 0.5752, 0.5663, 0.9249], ["O", 0.1014, 0.8804, 0.6426], ["O", 0.2726, 0.3783, 0.2014], ["N", 0.7332, 0.5203, 0.1766], ["O", 0.9756, 0.539, 0.2001], ["O", 0.5767, 0.1771, 0.3834], ["Ti", 0.3528, 0.6804, 0.4467], ["O", 0.4278, 0.6762, 0.8589], ["Ti", 0.7607, 0.0608, 0.9089], ["Zr", 0.8561, 0.626, 0.568], ["O", 0.103, 0.1425, 0.7291], ["N", 0.7033, 0.4075, 0.9287], ["N", 0.0433, 0.5996, 0.5712], ["Zr", 0.9157, 0.2186, 0.6563], ["N", 0.0205, 0.2461, 0.1572], ["N", 0.0583, 0.844, 0.3302], ["Ti", 0.2387, 0.1302, 0.8672], ["O", 0.693, 0.0084, 0.471], ["O", 0.6295, 0.1722, 0.963], ["O", 0.4652, 0.8911, 0.812], ["O", 0.9388, 0.5962, 0.9531], ["O", 0.4389, 0.1182, 0.5523], ["Ti", 0.4843, 0.021, 0.7003], ["Zr", 0.6111, 0.2401, 0.5657], ["Zr", 0.0667, 0.1863, 0.3316], ["Zr", 0.6281, 0.3434, 0.1153], ["O", 0.322, 0.0816, 0.7359], ["N", 0.7858, 0.5113, 0.4323], ["O", 0.3495, 0.8493, 0.4053], ["O", 0.3099, 0.8919, 0.1591], ["N", 0.5303, 0.8973, 0.5947], ["N", 0.5108, 0.3814, 0.4849], ["O", 0.9063, 0.0305, 0.6275], ["O", 0.4784, 0.4426, 0.0143], ["N", 0.7173, 0.7006, 0.9614], ["Zr", 0.1171, 0.4303, 0.5137], ["Ti", 0.1485, 0.3941, 0.8281], ["Ti", 0.8483, 0.4392, 0.2902], ["Zr", 0.4204, 0.4519, 0.619], ["N", 0.7663, 0.2812, 0.2525], ["O", 0.0067, 0.7634, 0.8132], ["O", 0.7946, 0.2292, 0.5009], ["O", 0.6056, 0.719, 0.3223], ["N", 0.8629, 0.1878, 0.8597], ["O", 0.2708, 0.29, 0.8921], ["Ti", 0.984, 0.1689, 0.0093], ["Ti", 0.6443, 0.2712, 0.8284], ["N", 0.5154, 0.43, 0.2469], ["O", 0.0466, 0.2407, 0.5262], ["Ti", 0.4073, 0.8139, 0.9502], ["O", 0.5361, 0.9122, 0.0382], ["Zr", 0.0965, 0.4155, 0.1389], ["Zr", 0.5985, 0.5437, 0.3746], ["O", 0.6976, 0.7458, 0.6969], ["O", 0.4873, 0.2179, 0.1558], ["O", 0.8139, 0.812, 0.1825], ["O", 0.247, 0.359, 0.6532]]}, "run_times": ["r²SCAN and HSE06 on the channel's crystal in our DFT code (4 atoms): 11 s on 16 vCPUs (Intel Xeon).", "melt, quench and vibrations of the glass with PET-MAD, 6 runs (104 atoms): 2,060 to 2,175 s each on 4 vCPUs (AMD EPYC).", "r²SCAN relaxation of the glass in our DFT code, 6 runs (104 atoms): 117 to 551 s each on 16 vCPUs (AMD EPYC, Intel Xeon).", "levels of the glass in our DFT code, once with HSE06 and twice with dielectric-dependent PBE0, 6 runs (104 atoms): 283 to 658 s each on 16 vCPUs (AMD EPYC, Intel Xeon).", "melt and quench of the insulator on the channel with PET-MAD, 10 runs (285 atoms): 1,115 to 1,453 s each on 16 vCPUs (AMD EPYC, Intel Xeon).", "r²SCAN relaxation of the stack in our DFT code, 10 runs (375 atoms): 290 to 982 s each on 16 vCPUs (AMD EPYC, Intel Xeon)."]}